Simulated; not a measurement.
{"formula": "In4As3P", "space_group": "P-43m", "property": "point defect", "of": {"defect": "In vacancy"}, "method": {"name": "r²SCAN+rVV10 supercell at one k-point, searched from several starting structures in PBEsol, corrected for its size, and set against HSE06's band edges", "program": "VASP 6.6.1, with our DFT code for the band edges and the permittivity, and pydefect 0.10.1 for the correction", "known_error": "This sort of defect wasn't checked systematically, but donors' levels deeper than 0.1 eV were 0.4 eV from measured ones on average, and anion vacancies' 0.6 eV; formation energies were 0.5 eV off for Schottky and Frenkel pairs, nearly all in halides, and a like calculation of neutral oxygen vacancies was 0.8 eV off."}, "notes": ["Charges from +3 to −3 were calculated, in a supercell of 48 atoms whose images lie 10.4 Å apart. There, at one mean-value k-point, away from Γ, VASP relaxed 43 defect structures with PBEsol, and then, with r²SCAN+rVV10, the best at each charge that the defect held. A relaxation stops, often at its first step in the second functional, once it is predicted to gain under 4 meV more in the first or 8 meV in the second, and that gain is counted. One that runs out of steps may have up to 50 meV left. The size correction (after Kumagai and Oba) uses a static permittivity of 13.9, from our DFT code's perturbation theory with r²SCAN. That functional gives this crystal a direct gap of only 0.37 eV, so the permittivity is a rough one, from a coarse k-mesh that avoids the points of high symmetry."], "caution": "Some of these results are doubtful; see the notes after them.", "structure": {"cell": {"a": 6.032}, "sites": [["In", "4e", 0.246, 0.246, 0.246], ["As", "3c", 0, 0.5, 0.5], ["P", "1a", 0, 0, 0]], "relaxed_in": "r²SCAN+rVV10", "starting_structure": "an ordered model of a disordered alloy, made by putting other elements into a structure from the Materials Project or the Crystallography Open Database and relaxing it with the learned potential PET-OMat"}, "values": {"host_band_gap_eV": 0.65, "further_charges_may_be_stable": true, "growth_for_these_energies": {"favours_the_defect": "most", "chemical_potentials_from_elements_at_0_K_eV": {"In": -0.7}, "in_equilibrium_with": ["elemental P", "solid InP from the Materials Project"]}, "opposite_growth": {"chemical_potentials_from_elements_at_0_K_eV": {"In": 0.0}, "in_equilibrium_with": ["elemental In"], "adds_to_formation_energy_eV": 0.71}}, "ground_state": {"method": "r²SCAN+rVV10", "program": "our DFT code", "energy_above_hull_meV_per_atom": 3, "magnetic_order": "none"}, "notes_on_the_results": {"notes": ["Aligned by the mean electrostatic potential, HSE06's valence-band top lies 0.16 eV below r²SCAN+rVV10's, and its conduction-band bottom 0.14 eV above r²SCAN+rVV10's, whose gap is 0.35 eV with the supercell's settings. Unless it is said below, a deep level stays put while those edges move, so its depth changes by that edge's shift.", "With r²SCAN+rVV10, VASP also ran the states that are stable or nearly so in a larger supercell, of 96 atoms whose images lie 14.8 Å apart, but at a charge of −2, a carrier that was held in the first cell didn't stay localised there. So they all keep the first cell's energies, of which that state's is less sure than usual.", "The level (+3/+1) takes more than one electron at once (negative U), and there the charge +2 lies 0.27 eV higher. The level (+1/−3) takes more than one electron at once (negative U), and there the charge 0 lies 0.02 eV higher by a hydrogen-like estimate, −1 lies 0.40 eV higher and −2 lies 0.04 eV higher.", "At a charge of −3, its nearest P (at first 2.57 Å away) moves about 0.25 Å inwards, and its 3 nearest As (at first 2.63 Å away) move about 0.45 Å inwards. At a charge of +1, one As atom nearby moves 2.5 Å, into the empty site, and then has 1 P at 2.40 Å and 2 As at 2.52 Å. At a charge of +3, one As atom nearby moves 2.5 Å, into the empty site, and then has 1 P at 2.38 Å and 2 As at 2.50 Å.", "At a charge of −1 it or the atoms near it can rearrange, but the best such structure that was found misses being stable by 0.40 eV where it comes nearest: one As atom nearby moves 2.4 Å, into the empty site, and then has 1 P at 2.40 Å and 2 As at 2.55 Å.", "These energies put the crystal 3 meV per atom above its competing phases of other formulas, which is within the functional's error, so it is taken as level with them, which narrows the chemical potentials' range or fixes them.", "At a charge of +2 the defect can capture a hole from the valence-band top, which frees 0.37 eV. The atoms then move, by 9.1 amu^½ Å in mass-weighted distance, and give 0.61 eV to phonons, which is more than that, so it gives off no light. By the forces that set off that motion, the phonons' mean energy is 10 meV, and so the Huang–Rhys factor is 63. The two states' parabolas cross 0.02 eV up, which is the classical barrier to capture without light. Any error in HSE06's gap passes into these energies. This capture is at the level (+3/+2), 0.37 eV above the valence-band top and 0.28 eV below the conduction-band bottom. That isn't among the levels above, since the state at a charge of +2 misses being stable by 0.27 eV where it comes nearest. In that state, with one unpaired electron and 41% of the atoms' spin on two In, one As atom nearby moves 2.5 Å, into the empty site, and then has 1 P at 2.39 Å and 2 As at 2.51 Å. Stiff modes rule the phonons' mean energy, so the Huang–Rhys factor is a lower bound. In our tests in GaN, this method's emission peaks were 0.15 to 0.9 eV too low.", "At a charge of −1 or above, the vacancy's holes can bond the anions around it in many ways. So further starting structures brought those anions together, or moved one towards the empty site. The most promising new structures, if any, were also relaxed in r²SCAN+rVV10, and count where it finds them clearly lower. A still lower one isn't ruled out. That near the valence-band top, and at so high a charge, (+3/+1) may not lie in the gap at all, given the error of the correction for the cell's size. That near the conduction-band bottom, and at so high a charge, (+1/−3) may not lie in the gap at all, given the error of the correction for the cell's size.", "The size correction reaches 1.7 eV, so the energy at a charge of −3 is less sure. The level (+3/+1) lies inside r²SCAN's own valence band, and would leave the gap if it moved with that edge to HSE06's. At a charge of +1 and +3 it has in effect become As on In's site beside a vacancy of As. No barrier to that change was calculated, so a plain vacancy may persist, with other levels. Only the nearest neighbours are listed, so longer bonds may be left out.", "Another form of this crystal is 1 meV per atom lower, so this one may be unstable to a distortion that this supercell can't hold.", "The remaining notes are on the crystal's structure and ground state.", "In r²SCAN+rVV10, a gap as narrow as this crystal's is often half the real one, or less."]}, "run_times": {"this_property": ["Our DFT code, r²SCAN single point, 2 runs (8 atoms): 6 s (54 k-points) and 9 s (256 k-points) on 4 vCPUs (AMD EPYC).", "Our DFT code, r²SCAN single point with band energies, 4 runs (8 atoms, 5×5×5 k-mesh): from 6 s (bands at 2 k-points) to 11 s (bands at 4 k-points) on 4 vCPUs (AMD EPYC), summing to 37 s.", "Our DFT code, HSE06 single point with band energies (8 atoms, 5×5×5 k-mesh, bands at 2 k-points): 53 s on 16 vCPUs (AMD EPYC).", "Our DFT code, r²SCAN DFPT permittivity and Born charges with their ground state (8 atoms, 54 k-points): 2.2 min on 4 vCPUs (AMD EPYC).", "Our DFT code, r²SCAN DFPT Γ-point phonons with their ground state (8 atoms, 54 k-points): 11 min on 4 vCPUs (AMD EPYC).", "pydefect, finite-size charge corrections, 53 runs: 1 to 4 s each on 4 vCPUs, summing to 2.0 min.", "Its runs, timed or not, include those on the perfect crystal, and any on an element, but not those behind its hull of competing phases."]}}